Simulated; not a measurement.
{"formula": "La(SeO3)F", "space_group": "P2_1/m", "property": "refractive index and optical absorption", "method": {"name": "r²SCAN by independent particles, moved to HSE06's gap, without excitons, local fields, phonons or spin–orbit coupling", "program": "dft", "known_error": "In our tests on 54 crystals with direct gaps over 1.2 eV, it missed the refractive index measured below the gap by 3% on average, while Abbe numbers were about a quarter too high, and absorption near the edge was often only half the measured."}, "notes": ["Local fields, which are strong in a molecule or a molecular ion, would lower the index most along its bonds, and can halve the birefringence. r²SCAN misplaces the f levels of La, so the transitions from or to them are unreliable.", "Coordinates of k are in the reciprocal axes of the conventional cell.", "The remaining notes are on the crystal's structure and ground state.", "The gap in r²SCAN is typically 20 to 30% too narrow, by our tests."], "caution": "The crystal's structure or ground state is in some doubt; see the notes after the results.", "structure": {"cell": {"a": 4.693, "b": 7.404, "c": 6.8, "beta": 98.19}, "sites": [["La", "2e", 0.0505, 0.25, 0.146], ["Se", "2e", 0.8122, 0.25, 0.6496], ["O", "2e", 0.068, 0.25, 0.5017], ["O", "4f", 0.0816, 0.5791, 0.1847], ["F", "2e", 0.5515, 0.25, 0.1597]], "relaxed_in": "r²SCAN", "starting_structure": "a guess, made by putting other elements into another crystal's structure, and relaxing or resizing it with learned potentials"}, "values": {"refractive_index_at_long_wavelengths": 1.68, "electronic_permittivity": 2.81, "refractive_index_at_589_nm": 1.7, "refractive_index_at_589_nm_by_polarisation": {"nearly perpendicular to the bc plane": 1.6, "along b": 1.73, "at 10° from c": 1.77}, "birefringence_at_long_wavelengths": 0.162, "birefringence_at_589_nm": 0.174, "abbe_number": 43, "onset_of_direct_absorption_at_1_per_μm_eV": 5.81, "onset_above_band_gap_eV": 0.12, "onset_of_direct_absorption_at_10_per_μm_eV": 6.34, "direct_absorption_at_589_nm_per_μm": 0, "efficiency_of_an_ideal_solar_cell_0.5_μm_thick_by_direct_absorption_percent": 0.0}, "ground_state": {"method": "r²SCAN", "program": "dft", "energy_above_hull_meV_per_atom": 57, "magnetic_order": "none"}, "notes_on_the_results": {"notes": ["Every transition is moved up by 1.06 eV, which makes the least direct gap 5.81 eV, as in HSE06. The band gap in HSE06 is 5.69 eV, and without phonons nothing is absorbed between the two.", "The transition across r²SCAN's least direct gap, at a point near k = (0.49, 0.25, −0.16), is weak: its Kane energy 2|p|²/m is 0.32 eV, as a mean over polarisations. The first transition at that point whose mean Kane energy is 1 eV or more lies 1.85 eV higher.", "Some polarisation reaches 1 per μm at 5.81 eV, and at 6.03 eV all of them do, a spread of 0.22 eV. The first polarisation lies along b and the last at 17° from a, 90° apart.", "Up to 13 eV, the mean ε₂, smoothed by 0.1 eV, has peaks of 3.0 at 7.5 eV, 2.6 at 8.2 eV, 3.1 at 9.7 eV and 3.6 at 11.3 eV.", "The onsets share the error of HSE06's gap. In our tests on crystals other than halides to which it gave 4 to 6 eV, HSE06 missed 14 measured band gaps by 0.4 eV on average, nearly always too narrow, and 28 edges of absorption by as much, either way.", "The remaining notes are on the crystal's structure and ground state.", "Another structure of this formula, one from the Materials Project in space group P2_1/c, lies 53 meV per atom below the crystal."]}, "run_times": {"this_property": ["HSE06 single point with band energies (12 atoms, 24 k-points, bands at 5 k-points): 15 s on 16 vCPUs (AMD EPYC).", "r²SCAN single point with independent-particle optics (12 atoms, 72 k-points, 122 bands, k·p interpolation between the k-points): 65 s on 4 vCPUs (AMD EPYC).", "r²SCAN single point with independent-particle optics (12 atoms, 72 k-points, 1 k-point for the optics, 52 empty bands): 23 s on 4 vCPUs (AMD EPYC).", "Together these used 9.9 vCPU-minutes."]}}